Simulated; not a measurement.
{"material": "amorphous Ti₈₉Ta₁₁ oxide", "family": "optical oxide films and glasses", "design": {"base": "Ti", "second": "Ta", "second_percent": 11, "third": null, "third_percent": 0, "fourth": null, "fourth_percent": 0}, "nominal_atomic_percent": {"O": 67.27, "Ta": 3.6, "Ti": 29.13}, "method": "One cell of this glass, which learned potentials quenched from the melt and DFT then relaxed. One cell's values scatter about the glass's. Springs kept the hot anions from pairing. So fast a quench leaves more disorder than a real glass has, and the composition may really crystallise or unmix. VASP then calculated the cells in r²SCAN+rVV10 at one k-point, without spin. A cell counts as relaxed if no force is over 0.15 eV/Å. A learned potential proposes how the ions follow a strain or a field, and directions in which it slides are pinned. That can leave one cell's modulus a fifth too high. The moduli are Voigt's averages, an upper bound. Neighbours are counted within 1.32 times the cation's usual distance to its three nearest anions, and their means are over the cations. The mean bond length averages each kind of bond's median. The formation energy is from the elements' crystals and molecules, whose runs had their own cutoff and k-meshes, with no correction. The electrons' responses are plain r²SCAN's. The spectrum is of independent electrons on a finer mesh, with the empty bands raised by HSE06's shift. Tauc's line is fitted where α is 30,000 to 200,000 per cm, and no gap is given where it ends well below the cells' lowest transitions. The index is at 633 nm, from ε∞ in a finite field, with that spectrum's dispersion.", "check_against_measurements": {"summary": "Against measurements on dense films and bulk glasses of oxides and oxynitrides, this method's mean error, and its root-mean-square error in a change, were: density 1% low and 5% (45 cases); Young's modulus 18% low and 21% (29 cases); index 1% high and 3% (34 cases); dielectric constant κ 3% low and 37% (76 cases); Tauc gap 13% low and 23% (31 cases, and 1 with no value). Over amorphous materials of all sorts, they were 1% high and 2% for 50 bond lengths, and 1% high and 13% for 53 coordination numbers. No formation energy or thermal conductivity was compared.", "properties": {"density": {"bar": "met", "least_change_taken_as_resolved": "12%"}, "Young's modulus": {"bar": "missed, with an error in a change of 21% (23% among films), against a bar of 11% and 64% for predicting no change", "least_change_taken_as_resolved": "26%"}, "refractive index": {"bar": "missed, with an error in a change of 4.1% among films, against a bar of 3.5% and 19% for predicting no change", "least_change_taken_as_resolved": "7%"}, "dielectric constant κ": {"bar": "missed, with an error in a change of 37% (45% among films), against a bar of 15% and 90% for predicting no change", "least_change_taken_as_resolved": "57%"}, "Tauc gap": {"bar": "missed, with an error in a change of 23%, against a bar of 9% and 39% for predicting no change", "least_change_taken_as_resolved": "26%"}, "mean bond length": {"bar": "missed, with an error in a change of 2.7% among films, against a bar of 2% and 22% for predicting no change", "least_change_taken_as_resolved": "4%"}, "mean coordination number": {"bar": "missed, with an error in a change of 13% (15% among films), against a bar of 10% and 69% for predicting no change", "least_change_taken_as_resolved": "17%"}}}, "atoms_in_the_cell": {"O": 65, "Ta": 2, "Ti": 30}, "density_g_per_cm3": 4.189, "youngs_modulus_gpa": 121.803, "mean_coordination": 5.594, "mean_bond_length_angstrom": 1.933, "formation_energy_ev_per_atom": -3.269, "static_dielectric_constant": 28.554, "refractive_index": 2.399, "tauc_gap_ev": 3.959, "bulk_modulus_gpa": 105.745, "shear_modulus_gpa": 46.56, "electronic_dielectric_constant": 5.403, "hse06_gap_between_levels_at_gamma_ev": 3.845, "failures": [], "structure_from_the_learned_potential": {"cubic_cell_side_angstrom": 10.385, "positions_angstrom": {"O": [[8.801, 4.857, 9.527], [0.013, 3.592, 7.637], [5.214, 5.064, 3.886], [5.641, 1.582, 7.4], [8.097, 9.203, 0.04], [7.523, 4.173, 2.593], [8.288, 6.627, 3.968], [9.739, 6.165, 6.629], [6.105, 7.747, 3.751], [6.426, 2.479, 4.321], [7.552, 4.753, 5.438], [8.766, 1.063, 9.085], [5.878, 1.835, 1.983], [8.508, 6.768, 1.056], [6.121, 4.265, 7.47], [1.185, 2.35, 2.449], [3.035, 6.36, 0.287], [3.475, 0.293, 8.68], [7.225, 10.24, 4.476], [10.229, 1.413, 5.879], [2.994, 3.948, 8.063], [3.131, 7.295, 8.243], [9.263, 2.949, 0.785], [4.554, 3.603, 5.899], [9.697, 9.094, 5.288], [4.486, 4.139, 1.38], [0.871, 5.698, 8.945], [4.993, 5.46, 9.106], [3.867, 2.695, 3.371], [7.527, 9.472, 7.778], [9.334, 1.42, 3.158], [3.044, 5.666, 5.837], [0.374, 0.139, 0.572], [1.767, 8.465, 6.278], [2.923, 7.491, 2.629], [6.675, 5.219, 0.499], [4.234, 9.285, 0.561], [3.077, 1.502, 0.673], [5.289, 6.57, 6.443], [5.434, 7.311, 1.411], [3.9, 8.359, 4.698], [2.031, 2.853, 4.939], [0.576, 6.54, 4.166], [5.659, 8.097, 9.258], [7.379, 7.781, 5.896], [1.388, 0.302, 4.169], [2.04, 9.0, 9.673], [9.937, 3.869, 4.547], [0.091, 10.228, 7.72], [1.824, 3.867, 0.293], [6.773, 2.976, 9.587], [4.674, 9.03, 7.15], [10.279, 5.163, 2.015], [1.111, 1.876, 8.965], [2.428, 4.803, 2.953], [5.991, 0.386, 10.041], [8.018, 2.342, 7.066], [0.781, 7.419, 1.077], [9.095, 8.906, 2.606], [6.143, 9.741, 2.121], [4.719, 0.679, 5.111], [2.576, 0.732, 6.258], [4.016, 0.066, 2.903], [7.529, 6.54, 8.26], [9.913, 7.889, 9.16]], "Ta": [[8.236, 8.661, 4.277], [8.684, 4.762, 1.199]], "Ti": [[10.102, 1.601, 1.577], [9.496, 5.58, 4.929], [4.339, 4.926, 7.278], [6.753, 3.213, 6.063], [5.824, 3.589, 2.813], [0.22, 2.252, 4.272], [4.693, 0.671, 1.075], [4.273, 0.477, 6.955], [0.848, 9.965, 5.925], [1.38, 6.344, 2.614], [4.41, 8.41, 2.853], [2.69, 3.362, 1.721], [6.479, 7.849, 7.453], [3.307, 4.171, 4.642], [6.903, 1.448, 8.786], [1.723, 7.145, 9.776], [3.89, 8.826, 9.01], [9.844, 1.884, 7.626], [6.877, 4.797, 9.12], [9.469, 6.233, 8.382], [2.973, 1.168, 4.391], [6.279, 8.826, 0.522], [5.904, 0.749, 3.661], [3.357, 7.579, 6.156], [1.426, 3.82, 8.84], [9.457, 8.205, 0.973], [4.804, 5.775, 0.526], [9.01, 9.599, 8.72], [6.411, 6.286, 4.757], [1.884, 0.517, 9.893]]}}, "structure_relaxed_by_dft": {"cubic_cell_side_angstrom": 10.4, "positions_angstrom": {"O": [[8.791, 4.882, 9.594], [10.331, 3.588, 7.72], [5.18, 5.09, 3.867], [5.636, 1.575, 7.423], [8.111, 9.183, 0.016], [7.542, 4.173, 2.614], [8.403, 6.585, 4.055], [9.814, 6.227, 6.618], [6.303, 7.713, 3.651], [6.394, 2.493, 4.333], [7.343, 4.714, 5.501], [8.771, 1.015, 9.104], [5.873, 1.832, 1.995], [8.526, 6.784, 1.12], [6.057, 4.191, 7.591], [1.169, 2.399, 2.491], [2.961, 6.295, 0.337], [3.495, 0.306, 8.701], [7.205, 10.256, 4.482], [10.261, 1.447, 5.878], [2.964, 3.956, 8.088], [3.112, 7.266, 8.248], [9.334, 2.966, 0.807], [4.548, 3.612, 5.918], [9.675, 9.06, 5.255], [4.492, 4.119, 1.371], [0.848, 5.662, 8.98], [4.978, 5.506, 9.152], [3.859, 2.694, 3.378], [7.519, 9.441, 7.769], [9.338, 1.509, 3.223], [3.025, 5.675, 5.857], [0.401, 0.151, 0.613], [1.826, 8.536, 6.202], [3.012, 7.561, 2.568], [6.667, 5.233, 0.542], [4.203, 9.336, 0.487], [3.071, 1.491, 0.71], [5.289, 6.527, 6.492], [5.42, 7.362, 1.347], [4.062, 8.25, 4.693], [2.033, 2.907, 4.953], [0.822, 6.702, 4.094], [5.648, 8.134, 9.236], [7.332, 7.771, 5.889], [1.387, 0.32, 4.154], [2.012, 9.006, 9.619], [9.969, 3.991, 4.607], [0.034, 10.213, 7.661], [1.806, 3.815, 0.29], [6.821, 2.965, 9.668], [4.623, 9.03, 7.139], [10.327, 5.21, 2.048], [1.109, 1.821, 8.951], [2.476, 4.825, 2.934], [6.032, 0.376, 10.077], [7.992, 2.31, 7.104], [0.789, 7.474, 1.022], [9.076, 8.955, 2.597], [6.12, 9.728, 2.115], [4.701, 0.695, 5.125], [2.56, 0.776, 6.27], [4.044, 0.049, 2.922], [7.525, 6.486, 8.241], [9.903, 7.859, 9.13]], "Ta": [[8.158, 8.646, 4.223], [8.735, 4.78, 1.245]], "Ti": [[10.121, 1.607, 1.633], [9.839, 5.778, 4.85], [4.328, 4.92, 7.336], [6.634, 3.148, 6.132], [5.832, 3.607, 2.806], [0.216, 2.364, 4.305], [4.684, 0.651, 1.092], [4.242, 0.478, 6.96], [0.762, 9.972, 5.856], [1.562, 6.433, 2.475], [4.561, 8.422, 2.906], [2.703, 3.356, 1.728], [6.466, 7.803, 7.463], [3.322, 4.223, 4.64], [6.926, 1.461, 8.813], [1.732, 7.115, 9.734], [3.872, 8.863, 9.0], [9.814, 1.867, 7.63], [6.879, 4.794, 9.189], [9.484, 6.207, 8.371], [2.957, 1.198, 4.417], [6.295, 8.878, 0.46], [5.892, 0.774, 3.671], [3.351, 7.579, 6.168], [1.395, 3.766, 8.871], [9.463, 8.223, 0.983], [4.8, 5.792, 0.541], [9.01, 9.575, 8.68], [6.468, 6.213, 4.819], [1.881, 0.492, 9.933]]}}, "run_times": ["melt and quench on the learned potential PET-MAD-S 1.6, 5 runs (101 atoms): 3,330 to 7,803 s each on 4 vCPUs (AMD EPYC, Intel Xeon).", "r²SCAN+rVV10 relaxation in VASP, 6 runs (97 to 101 atoms): 778 to 4,799 s each on 16 vCPUs (AMD EPYC, Intel Xeon).", "r²SCAN response to a field in VASP, 4 runs (97 to 101 atoms): 1,308 to 1,742 s each on 16 vCPUs (AMD EPYC, Intel Xeon).", "r²SCAN+rVV10 force constants in VASP, 4 runs (97 to 101 atoms): 912 to 1,273 s each on 16 vCPUs (AMD EPYC, Intel Xeon).", "r²SCAN+rVV10 elastic constants in VASP, 6 runs (97 to 101 atoms): 1,169 to 4,273 s each on 16 vCPUs (AMD EPYC, Intel Xeon).", "HSE06 levels in VASP, 4 runs (97 to 101 atoms): 273 to 363 s each on 16 vCPUs (AMD EPYC).", "r²SCAN optical spectrum in VASP, 4 runs (97 to 101 atoms): 526 to 764 s each on 16 vCPUs (AMD EPYC, Intel Xeon).", "melt and quench on the learned potential PET-MAD-S 1.6 (with VASP's single points, to correct its pressure) (97 atoms): 4,240 s on 4 vCPUs (Intel Xeon)."]}